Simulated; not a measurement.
{"formula": "Ca2MgBi2", "space_group": "Cmc2_1", "property": "dielectric response", "method": {"name": "r²SCAN perturbation theory for the field, and r²SCAN+rVV10 finite displacements for the vibrations, at 0 K", "program": "dft", "known_error": "In our tests against measurements, in r²SCAN, electronic permittivities of main-group and closed-shell compounds were typically 4% too high (65 crystals), and static ones under 20 were 4% off (85, mostly measured at room temperature)."}, "notes": ["In our tests on crystals that have gaps under 1.5 eV and no Pb or Bi, the electronic permittivity was up to 40% off.", "The indices and the reflectance, at normal incidence, hold well below the gap and above the vibrations, and the polarisability is by Clausius and Mossotti's relation. A single permittivity is a mean over directions, and the single index and the reflectance follow from the mean electronic permittivity. The principal indices are listed lowest first, and the birefringence is their spread.", "Tensors have x along a and y in the plane of a and b, and a Born tensor is that of the atom at its site's listed position, with a row for each direction of the field. An element's sites are numbered in the structure's order.", "The listed frequencies are harmonic, at Γ and transverse, with each degenerate set given once. Stability away from Γ wasn't calculated.", "The static permittivity is for a cell that keeps its shape, so it leaves out any part from a piezoelectric strain.", "The remaining notes are on the crystal's structure and ground state.", "The ground state's two gaps alone don't show whether spin–orbit coupling has inverted the bands.", "Without spin–orbit coupling, the gap in r²SCAN+rVV10 of a compound of Pb, Bi or Po can be far wider than the real one, as it is in PbTe and Bi₂Te₃.", "With spin–orbit coupling a gap in r²SCAN+rVV10 is usually too narrow, unless the bands are inverted, so it needn't be nearer the real one than the gap without."], "caution": "Some of these results are doubtful; see the notes after them.", "values": {"static_permittivity": 19.2, "electronic_permittivity": 11.1, "ionic_permittivity": 8.17, "refractive_index": 3.33, "principal_refractive_indices": [3.311, 3.311, 3.358], "birefringence": 0.047, "reflectance_below_the_gap": 0.289, "electronic_polarisability_Å3_per_formula_unit": 28.5, "static_permittivity_tensor": [[16.9, 0, 0], [0, 18.2, 0], [0, 0, 22.6]], "electronic_permittivity_tensor": [[11.0, 0, 0], [0, 11.3, 0], [0, 0, 11.0]], "born_charges_e": [{"site": "Ca1", "mean": 2.0, "tensor": [[2.41, 0, 0], [0, 1.58, -0.24], [0, -0.11, 2.03]]}, {"site": "Ca2", "mean": 2.54, "tensor": [[2.52, 0, 0], [0, 3.04, -0.13], [0, -0.36, 2.07]]}, {"site": "Mg", "mean": 1.61, "tensor": [[1.8, 0, 0], [0, 1.45, -0.15], [0, 0.1, 1.57]]}, {"site": "Bi1", "mean": -3.08, "tensor": [[-3.22, 0, 0], [0, -3.28, -0.17], [0, -0.02, -2.74]]}, {"site": "Bi2", "mean": -3.07, "tensor": [[-3.51, 0, 0], [0, -2.78, 0.42], [0, 0.16, -2.93]]}], "infrared_active_frequencies_cm-1": [47, 50, 57, 73, 73, 74, 87, 88, 96, 137, 138, 142, 154, 164, 164, 166, 172, 185, 234, 245, 250, 255], "permittivity_that_each_adds": [0.04, 0.21, 0.58, 0.03, 0.0, 1.29, 0.61, 0.0, 0.05, 0.7, 0.3, 2.04, 0.18, 0.0, 0.04, 1.47, 0.25, 0.1, 0.04, 0.04, 0.03, 0.17], "other_optical_frequencies_cm-1": [60, 76, 140, 156, 254], "highest_polar_longitudinal_frequency_cm-1": 263}, "structure": {"cell": {"a": 4.726, "b": 17.624, "c": 7.444}, "sites": [["Ca", "4a", 0, 0.023, 0], ["Ca", "4a", 0, 0.1982, 0.3198], ["Mg", "4a", 0, 0.401, 0.1697], ["Bi", "4a", 0, 0.178, 0.7752], ["Bi", "4a", 0, 0.433, 0.7798]], "relaxed_in": "r²SCAN+rVV10", "starting_structure": "a calculated one from the Open Quantum Materials Database"}, "ground_state": {"method": "r²SCAN+rVV10", "program": "dft", "energy_above_hull_meV_per_atom": 0, "magnetic_order": "none"}, "notes_on_the_results": {"notes": ["The least direct gap is only 0.94 eV in r²SCAN+rVV10, whose gaps are usually too narrow, and spin–orbit coupling is left out, so the electronic permittivity and the figures that follow from it may be far off.", "Of the 8.17 that the ions add to the mean permittivity, 2.04 comes from the vibration at 142 cm⁻¹ (kinetic energy 74% Ca and 19% Bi), 1.47 from that at 166 cm⁻¹ (82% Ca and 16% Bi) and 1.29 from that at 74 cm⁻¹ (57% Ca and 43% Bi). The lowest vibration that adds 0.1 or more is at 50 cm⁻¹ (89% Bi), and adds 0.21. The polar vibrations' mean frequency, weighted by what each adds and taken over inverse squares, is 100 cm⁻¹.", "The lowest optical vibration's kinetic energy is 95% Bi, and the highest one's 89% Mg.", "Spin–orbit coupling more than halves the gap in r²SCAN+rVV10, so these values, which leave it out, may be far off."]}, "run_times": {"this_property": ["r²SCAN+rVV10 finite-difference Γ-point phonons with their ground state (10 atoms, 120 k-points): 2.0 min on 16 vCPUs (AMD EPYC).", "r²SCAN DFPT permittivity and Born charges with their ground state (10 atoms, 120 k-points, 1,215-point k-mesh for the density and further k-points of its own for the field's response): 4.1 min on 16 vCPUs (AMD EPYC).", "Together these used 98 vCPU-minutes."]}}